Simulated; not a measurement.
{"formula": "La4PCl5", "space_group": "C2/m", "property": "electric field gradients and quadrupole couplings", "method": {"name": "r²SCAN+rVV10", "program": "dft", "known_error": "In our tests on 74 crystals, 83 quadrupole couplings of various elements lay typically 10% from the measured ones, and within 25% four times in five, though small ones can be far off."}, "notes": ["The gradients are for atoms at rest. Vzz is the tensor's principal value of largest size. A coupling is the size of eQVzz/h, for the isotope's tabulated quadrupole moment Q (Stone, IAEA, INDC(NDS)-0833, 2021). A site's number counts its element's sites in the structure's order."], "caution": "Some of these results are doubtful; see the notes after them.", "values": {"sites": {"La1": {"Vzz_1e21_V_per_m2": -5.45, "asymmetry": 0.12, "isotope": "139La", "quadrupole_coupling_size_MHz": 27.2, "highest_NQR_line_MHz": 5.81}, "La2": {"Vzz_1e21_V_per_m2": 6.79, "asymmetry": 0.49, "isotope": "139La", "quadrupole_coupling_size_MHz": 33.8, "highest_NQR_line_MHz": 7.07}, "P": {"Vzz_1e21_V_per_m2": 0.8, "asymmetry": 0.51}, "Cl1": {"Vzz_1e21_V_per_m2": -4.44, "asymmetry": 0.34, "Vzz_axis": "at 89° to its shortest bond (to La)", "isotope": "35Cl", "quadrupole_coupling_size_MHz": 8.76, "highest_NQR_line_MHz": 4.47}, "Cl2": {"Vzz_1e21_V_per_m2": 1.32, "asymmetry": 0.24, "Vzz_axis": "towards a neighbouring La", "isotope": "35Cl", "quadrupole_coupling_size_MHz": 2.61, "highest_NQR_line_MHz": 1.32}, "Cl3": {"Vzz_1e21_V_per_m2": -1.09, "asymmetry": 0.67, "Vzz_axis": "at 64° to its shortest bond (to La)", "isotope": "35Cl", "quadrupole_coupling_size_MHz": 2.15, "highest_NQR_line_MHz": 1.15}}}, "structure": {"cell": {"a": 18.236, "b": 4.139, "c": 8.26, "beta": 108.28}, "sites": [["La", "4i", 0.1596, 0, 0.1048], ["La", "4i", 0.5039, 0, 0.2365], ["P", "2a", 0, 0, 0], ["Cl", "2c", 0, 0, 0.5], ["Cl", "4i", 0.3319, 0, 0.1496], ["Cl", "4i", 0.326, 0, 0.6416]], "relaxed_in": "r²SCAN+rVV10", "starting_structure": "a calculated one from the Open Quantum Materials Database"}, "ground_state": {"method": "r²SCAN+rVV10", "program": "dft", "energy_above_hull_meV_per_atom": 27, "magnetic_order": "none"}, "notes_on_the_results": {"notes": ["By Löwdin's projections, Cl1's p orbital along the axis of Vzz holds 1.89 electrons, and the two across it 1.78 each on average; Cl2's p orbital along the axis of Vzz holds 1.78 electrons, and the two across it 1.82 each on average; Cl3's p orbital along the axis of Vzz holds 1.81 electrons, and the two across it 1.80 each on average. These counts move charge from anions to cations, so they compare only between sites with like neighbours, and to about 0.03 electron. In our tests an imbalance of under 0.2 electron followed the gradient poorly.", "At La1, La2 and P, a coarser mesh of k-points may change the gradient by up to a quarter, or by 0.04 × 10²¹ V/m² where it is small."]}, "run_times": {"this_property": ["r²SCAN+rVV10 single point with electric field gradients, 2 runs (10 atoms): 29 s (648 k-points) and 53 s (1,440 k-points) on 16 vCPUs (Intel Xeon).", "r²SCAN+rVV10 single point (10 atoms, 405 k-points): 32 s on 16 vCPUs (Intel Xeon).", "Together these used 30 vCPU-minutes."]}}